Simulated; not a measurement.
{"formula": "Sr3Mg4", "space_group": "I4/mmm", "property": "optical response and colour of a metal", "method": {"name": "r²SCAN", "program": "dft", "known_error": "In our tests on 21 metals, its reflectance near 633 nm missed the measured one by 4 percentage points in the median, but by 19 to 28 in copper, TiN and AuAl₂, and in an earlier test by 38 in VN."}, "notes": ["The spectrum is that of independent particles, without local fields or spin–orbit coupling. The free electrons' damping isn't calculated, but taken as 0.1 eV. The transitions between bands are smeared by 0.1 eV, and their lifetimes, which would smooth peaks and dips, are left out.", "A reflectance is a flat surface's at normal incidence, and the colour is that of its mirror reflection in daylight. They and ε are means over polarisations. The film is free-standing and has that mean ε, and the sunlight is AM1.5G. The sphere is far smaller than the wavelength, and a value for a range is a mean over photon energy.", "The lowest plasmon is taken as the first energy at which ε₁ rises through zero with an ε₂ under 2, or under 5 if that zero is sharp. The strongest peak of energy loss can lie far higher. Over 8 eV ε₁ often grazes zero, so the plasmon can be many eV wide, and another zero could have counted. Its energy hasn't been tested against measurement."], "structure": {"cell": {"a": 3.927, "c": 31.933}, "sites": [["Sr", "2a", 0, 0, 0], ["Sr", "4e", 0, 0, 0.3041], ["Mg", "4e", 0, 0, 0.1211], ["Mg", "4e", 0, 0, 0.4249]], "relaxed_in": "r²SCAN", "starting_structure": "a calculated one from the Alexandria database"}, "values": {"unscreened_plasma_energy_of_free_electrons_eV": 4.36, "least_unscreened_plasma_energy_over_polarisations_eV": 4.01, "polarisation_of_plasmon_and_onset": "across c", "lowest_plasmon_eV": 9.0, "interband_onset_eV": null, "reflectance_percent": {"450 nm": 73, "550 nm": 69, "633 nm": 71, "650 nm": 70}, "permittivity_at_633_nm": {"ε1": -12, "ε2": 11}, "interband_ε2": {"0.5 eV": 51, "0.75 eV": 35, "1 eV": 34, "1.25 eV": 19, "1.5 eV": 15, "2 eV": 10, "3 eV": 3.2, "5 eV": 1.7}, "plasmonic_quality_−ε1/ε2_at_633_nm": 1.1, "colour_CIELAB": {"L*": 87, "a*": 2, "b*": -2, "C*": 2}, "sunlight_absorbed_by_an_opaque_piece_percent": 27, "daylight_through_a_10_nm_film_percent": 39, "width_of_hyperbolic_range_eV": 0.0, "absorption_of_a_small_sphere_in_water_um2_per_um3": {"400 to 700 nm": 29, "700 to 1350 nm": 5.4}, "mean_interband_ε2_from_800_to_2500_nm": 29}, "ground_state": {"method": "r²SCAN", "program": "dft", "energy_above_hull_meV_per_atom": 90, "magnetic_order": "none"}, "notes_on_the_results": {"notes": ["The free electrons' plasma energy is 4.36 eV (4.5 across c and 4.0 along c). The plasmon is given for light polarised across c, where the crystal conducts best. With the transitions between bands, the lowest plasmon lies at 9.00 eV, where that polarisation's ε₁ rises through zero and ε₂, with the free electrons' part, is 0.28.", "Up to 8 eV, the mean ε₂ of the transitions between bands has a local peak of 2.5 at 4.4 eV. For light polarised across c, the ε₂ of the transitions between bands is already over 1 at 0.3 eV, the lowest energy that is looked at, so no onset is given. A clear window, in which it stays under 1 just above the plasmon, is looked for only where the plasmon lies under 5 eV.", "At 633 nm, depending on the polarisation, it reflects 73% across c and 66% along c, a contrast of 8 points by the unrounded values.", "Between 0.5 and 5 eV, a small sphere of it in water absorbs with its most prominent peak at 4.78 eV, where its cross-section for each volume is 174 μm² per μm³ and ε is −2.2 + 1.4i. The sphere's plasmon needs ε₁ near −3.5 and a small ε₂.", "From 4.07 eV to 4.24 eV, ε₁ is negative for one polarisation and positive for another. But to count as hyperbolic it has to be larger in size than ε₂ in both, and no such range is 0.05 eV wide. Within that stretch it comes nearest at 4.12 eV, where ε is −2.7 + 2.1i across c and 0.20 + 2.7i along c."]}, "run_times": {"this_property": ["r²SCAN single point with independent-particle optics (7 atoms, 256 k-points, 128-point k-mesh for the optics, 118 bands, k·p interpolation between the k-points): 29 s on 4 vCPUs (AMD EPYC)."]}}